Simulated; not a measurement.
{"formula": "Y13Ag2", "space_group": "P-1", "property": "magnetic ground state among collinear orders", "method": {"name": "r²SCAN", "program": "dft", "known_error": "On metals with no moment on V to Ni or in an f shell in our tests, it told rightly whether a magnet has a net moment or is an antiferromagnet in 4 of 7, gave moments to 7 of 18 that have no magnetic order, and made weak magnets' moments several times too large. Its competing phases and elements may have used any of our builds. Put on one zero, their energies agreed within 0.13 meV per atom in nine of ten, but about one magnetic run in fifty ended in another state."}, "notes": ["The moments are spins alone, and a site's is that within a sphere whose radius is about 0.4 of its atom's shortest bond.", "A label such as Y1 counts that element's sites, in the structure's order.", "The polarisation is averaged over about 0.1 eV.", "r²SCAN can give a metal moments that are too large, or that the real one lacks, and can choose the wrong order."], "caution": "Some of these results are doubtful; see the notes after them.", "values": {"magnetic_order": "ferromagnetic", "kind_of_order_is_decided_in_this_method": true, "net_moment_μB_per_formula_unit": 3.28, "magnetisation_T": 0.083, "site_moments_μB": {"Y1": 0.21, "Y2": 0.21, "Y3": -0.07, "Y4": 0.17, "Y5": 0.04, "Y6": 0.17, "Y7": 0.06}, "spin_polarisation_at_fermi_level_percent": 15, "list_of_orders": [{"order": "parallel spins", "energy_meV_per_magnetic_atom": 0}, {"order": "no moments", "energy_meV_per_magnetic_atom": 30}]}, "structure": {"cell": {"a": 6.712, "b": 8.587, "c": 8.901, "alpha": 65.96, "beta": 79.37, "gamma": 83.08}, "sites": [["Y", "1a", 0, 0, 0], ["Y", "2i", 0.1127, 0.477, 0.7277], ["Y", "2i", 0.1957, 0.2343, 0.1453], ["Y", "2i", 0.2422, 0.952, 0.574], ["Y", "2i", 0.3135, 0.6605, 0.9642], ["Y", "2i", 0.3708, 0.4074, 0.3905], ["Y", "2i", 0.4921, 0.8576, 0.2089], ["Ag", "2i", 0.0613, 0.7719, 0.3828]], "relaxed_in": "r²SCAN", "starting_structure": "a calculated one from the Alexandria database"}, "ground_state": {"method": "r²SCAN", "program": "dft", "energy_above_hull_meV_per_atom": 78}, "notes_on_the_results": {"notes": ["By their coarse meshes of k-points, the list's energies can be several meV off.", "This is the lowest state found from nine collinear starts. The list's distances and energies, per magnetic atom, are from rougher runs with fewer k-points, on the structure relaxed from parallel spins. With the two compared states relaxed and with the full k-points, the best other state lies 26 meV per magnetic atom higher. The atoms that count as magnetic here are 54% of the Y."]}}